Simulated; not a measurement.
{"formula": "Cd2ZnSe2S", "space_group": "Cmc2_1", "property": "point defect", "of": {"defect": "Al on Zn's site"}, "method": {"name": "r²SCAN+rVV10 supercell at one k-point, searched from several starting structures in PBEsol, corrected for its size, and set against HSE06's band edges", "program": "VASP 6.6.1, with our DFT code for the band edges and the permittivity, and pydefect 0.10.1 for the correction"}, "notes": ["Charges from +1 to −1 were calculated, in a supercell of 48 atoms whose images lie 9.8 Å apart. There, at one mean-value k-point, away from Γ, VASP relaxed eleven defect structures with PBEsol, and then, with r²SCAN+rVV10, the best at each charge that the defect held. A relaxation stops, often at its first step in the second functional, once it is predicted to gain under 4 meV more in the first or 8 meV in the second, and that gain is counted. One that runs out of steps may have up to 50 meV left. The size correction (after Kumagai and Oba) uses a static permittivity of 9.2 to 9.8 by axis.", "Only the nearest neighbours are listed, so longer bonds may be left out.", "The remaining notes are on the crystal's structure and ground state.", "The gap in r²SCAN+rVV10 is typically 20 to 30% too narrow, by our tests."], "caution": "Some of these results are doubtful; see the notes after them.", "structure": {"cell": {"a": 12.505, "b": 7.166, "c": 6.708}, "sites": [["Cd", "8b", 0.1588, 0.1754, 0], ["Zn", "4a", 0, 0.3515, 0.4833], ["Se", "8b", 0.1557, 0.1793, 0.6059], ["S", "4a", 0, 0.3563, 0.1348]], "relaxed_in": "r²SCAN+rVV10", "starting_structure": "a calculated one from the Alexandria database"}, "values": {"host_band_gap_eV": 2.03, "stable_charges": [1, 0], "transition_levels": [{"charges": "+1/0", "above_valence_band_eV": 2.0, "below_conduction_band_eV": 0.02, "kind": "shallow donor"}], "formation_energy_with_fermi_level_at_valence_band_top_eV": {"+1": -1.49, "0": 0.52}, "formation_energy_with_fermi_level_in_mid_gap_eV": -0.47, "growth_for_these_energies": {"favours_the_defect": "most", "chemical_potentials_from_elements_at_0_K_eV": {"Al": -0.68, "Zn": -0.2}, "in_equilibrium_with": ["the phases into which the crystal would decompose, in its place", "elemental Cd", "solid CdSe from the Materials Project", "solid ZnS from the Materials Project", "solid ZnSe from the Materials Project", "solid ZnAl₂S₄ from the Materials Project"]}}, "ground_state": {"method": "r²SCAN+rVV10", "program": "our DFT code", "energy_above_hull_meV_per_atom": 22, "magnetic_order": "none"}, "notes_on_the_results": {"notes": ["Aligned by the mean electrostatic potential, HSE06's valence-band top lies 0.32 eV below r²SCAN+rVV10's, and its conduction-band bottom 0.25 eV above r²SCAN+rVV10's, whose gap is 1.46 eV with the supercell's settings. Unless it is said below, a deep level stays put while those edges move, so its depth changes by that edge's shift.", "The level (+1/0) is shallow: no deeper state of its electron was found by a search that began in PBEsol, and a hydrogen-like model with a calculated band mass of 0.14 free-electron masses binds it by roughly 0.021 eV.", "At a charge of +1, it has 2 S at 2.27 Å and 2 Se at 2.39 Å, where Zn had 2 S at 2.33 Å and 2 Se at 2.45 Å.", "These energies put the crystal 22 meV per atom above its competing phases of other formulas, which is within the functional's error, so it is taken as level with them, which narrows the chemical potentials' range or fixes them.", "At a charge of −1 the extra electrons spread widely from each of the search's usual starting structures that settled in PBEsol, whose conduction band lies too low. So four distorted starting structures were relaxed again at a k-point where that band lies 1.04 eV higher. The lowest structure that kept those electrons localised was relaxed in r²SCAN+rVV10 at the usual k-point, and kept them there too.", "With the Fermi level at the valence-band top, the formation energy is 3.88 eV at a charge of −1. By these runs that charge is never stable, and in a larger cell the defect may not keep it.", "With the Fermi level less than 1.49 eV above the valence-band top its energy is below zero, so it would form until it had pushed the Fermi level back."], "on_the_method": {"known_error": "Twenty donors' levels were 0.15 eV from measured ones on average, but the seven deeper than 0.1 eV were 0.4 off and the worst 1.4; formation energies were 0.5 eV off for Schottky and Frenkel pairs, nearly all in halides, and a like calculation of neutral oxygen vacancies was 0.8 eV off."}}, "run_times": {"this_property": ["Our DFT code, r²SCAN single point, 2 runs (12 atoms): 9 s (36 k-points) and 20 s (128 k-points) on 4 vCPUs (AMD EPYC).", "Our DFT code, r²SCAN single point with band energies, 3 runs (12 atoms, 36 k-points): from 10 s (bands at 4 k-points) to 27 s (bands at 57 k-points) on 4 vCPUs (AMD EPYC), summing to 47 s.", "Our DFT code, HSE06 single point (12 atoms, 36 k-points): 69 s on 16 vCPUs (AMD EPYC).", "Our DFT code, r²SCAN single point with band energies (12 atoms, 64 k-points, bands at 4 k-points): 20 s on 4 vCPUs (AMD EPYC).", "Our DFT code, r²SCAN DFPT Γ-point phonons, permittivity and Born charges with their ground state (12 atoms, 72 k-points, 6×6×6 k-mesh for the density and further k-points of its own for the field's response): 2.7 min on 16 vCPUs (AMD EPYC).", "pydefect, finite-size charge corrections, 11 runs: 2 to 3 s each on 4 vCPUs, summing to 26 s.", "Its runs, timed or not, include those on the perfect crystal, and any on an element, but not those behind its hull of competing phases."]}}